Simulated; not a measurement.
{"formula": "Pb3Ga3SbSi2O14", "space_group": "P321", "property": "shifts of the vibrations at Γ with pressure", "method": {"name": "harmonic modes at Γ, from force constants by perturbation theory in r²SCAN, in cells with 2% less and more volume, with the shape and atoms relaxed", "program": "The DFT code, with our own scripts for the modes and their slopes", "known_error": "In our tests on 14 insulators without moments, half of 62 measured slopes, all under 10 cm⁻¹ per GPa, were met within 0.4, and nine in ten within 1.1."}, "notes": ["A Grüneisen parameter is −d ln ν/d ln V, and a slope is that times the frequency over the bulk modulus, both at zero pressure and 0 K.", "A line whose frequency is imaginary or zero is given no shift.", "Under 50 cm⁻¹ neither a Grüneisen parameter nor a slope counts as a value, since a small error in the forces can change them much.", "In our tests, two codes' Grüneisen parameters differed by up to 0.15 for lines above 170 cm⁻¹, and mostly by up to 0.4 for those from 90 to 150, and none under 90 was compared. For a line near 90 cm⁻¹ that pressure softens fast, they were −5.9 and −4.4.", "Polar modes are taken at their transverse frequencies.", "A negative frequency is an imaginary one.", "The vibrations are calculated without spin–orbit coupling, which can shift them with such heavy atoms.", "The remaining notes are on the crystal's structure and ground state.", "The gap in r²SCAN is typically 20 to 30% too narrow, by our tests.", "With spin–orbit coupling a gap in r²SCAN is usually too narrow, so it needn't be nearer the real one than the gap without."], "caution": "Some of these results are doubtful; see the notes after them.", "structure": {"cell": {"a": 8.362, "c": 5.095}, "sites": [["Pb", "3e", 0.4248, 0, 0], ["Ga", "3f", 0.7469, 0, 0.5], ["Sb", "1a", 0, 0, 0], ["Si", "2d", "1/3", "2/3", 0.4724], ["O", "2d", "1/3", "2/3", 0.7867], ["O", "6g", 0.0938, 0.2198, 0.7706], ["O", "6g", 0.173, 0.7013, 0.3426]], "relaxed_in": "r²SCAN", "starting_structure": "a calculated one from the Materials Cloud three-dimensional crystals database, as copied in the data set Massive Atomic Diversity"}, "values": {"highest_mode_slope_cm-1_per_GPa": 4.6, "highest_mode_gruneisen_parameter": 0.52, "least_gruneisen_parameter_of_modes_from_50_cm-1": -0.7, "modes": [{"frequency_cm-1": -13, "symmetry": "E", "allowed_in": "Raman and infrared", "gruneisen_parameter": null, "slope_cm-1_per_GPa": null, "kinetic_energy_and_motion": "Pb 77%, O 15%"}, {"frequency_cm-1": 42, "symmetry": "A2", "allowed_in": "infrared", "gruneisen_parameter": null, "slope_cm-1_per_GPa": null, "kinetic_energy_and_motion": "O 66%, Pb 25%"}, {"frequency_cm-1": 62, "symmetry": "E", "allowed_in": "Raman and infrared", "gruneisen_parameter": 4.3, "slope_cm-1_per_GPa": 2.4, "kinetic_energy_and_motion": "Pb 91%"}, {"frequency_cm-1": 72, "symmetry": "A1", "allowed_in": "Raman", "gruneisen_parameter": 2.2, "slope_cm-1_per_GPa": 1.4, "kinetic_energy_and_motion": "Pb 96%"}, {"frequency_cm-1": 86, "symmetry": "A2", "allowed_in": "infrared", "gruneisen_parameter": 1.3, "slope_cm-1_per_GPa": 1.0, "kinetic_energy_and_motion": "Pb 59%, O 20%, Sb 17%"}, {"frequency_cm-1": 92, "symmetry": "E", "allowed_in": "Raman and infrared", "gruneisen_parameter": 2.2, "slope_cm-1_per_GPa": 1.8, "kinetic_energy_and_motion": "Pb 63%, O 18%"}, {"frequency_cm-1": 94, "symmetry": "A2", "allowed_in": "infrared", "gruneisen_parameter": 0.8, "slope_cm-1_per_GPa": 0.6, "kinetic_energy_and_motion": "Pb 46%, O 23%, Ga 17%"}, {"frequency_cm-1": 114, "symmetry": "E", "allowed_in": "Raman and infrared", "gruneisen_parameter": -0.4, "slope_cm-1_per_GPa": -0.4, "kinetic_energy_and_motion": "O 46%, Ga 42%"}, {"frequency_cm-1": 135, "symmetry": "E", "allowed_in": "Raman and infrared", "gruneisen_parameter": 0.6, "slope_cm-1_per_GPa": 0.8, "kinetic_energy_and_motion": "O 54%, Sb 25%"}, {"frequency_cm-1": 145, "symmetry": "A2", "allowed_in": "infrared", "gruneisen_parameter": -0.3, "slope_cm-1_per_GPa": -0.3, "kinetic_energy_and_motion": "O 70%, Ga 16%"}, {"frequency_cm-1": 153, "symmetry": "E", "allowed_in": "Raman and infrared", "gruneisen_parameter": -0.7, "slope_cm-1_per_GPa": -0.9, "kinetic_energy_and_motion": "O 59%, Ga 23%"}, {"frequency_cm-1": 170, "symmetry": "E", "allowed_in": "Raman and infrared", "gruneisen_parameter": 1.35, "slope_cm-1_per_GPa": 2.0, "kinetic_energy_and_motion": "O 62%, Ga 21%, Si 15%"}, {"frequency_cm-1": 171, "symmetry": "A1", "allowed_in": "Raman", "gruneisen_parameter": 2.04, "slope_cm-1_per_GPa": 3.1, "kinetic_energy_and_motion": "O 74%, Ga 24%; turns SiO₄ groups"}, {"frequency_cm-1": 197, "symmetry": "A1", "allowed_in": "Raman", "gruneisen_parameter": 0.51, "slope_cm-1_per_GPa": 0.9, "kinetic_energy_and_motion": "O 69%, Si 24%; shifts SiO₄ groups"}, {"frequency_cm-1": 219, "symmetry": "A2", "allowed_in": "infrared", "gruneisen_parameter": 1.38, "slope_cm-1_per_GPa": 2.7, "kinetic_energy_and_motion": "O 62%, Ga 17%"}, {"frequency_cm-1": 221, "symmetry": "A1", "allowed_in": "Raman", "gruneisen_parameter": 0.08, "slope_cm-1_per_GPa": 0.1, "kinetic_energy_and_motion": "O 55%, Ga 34%"}, {"frequency_cm-1": 226, "symmetry": "E", "allowed_in": "Raman and infrared", "gruneisen_parameter": 0.69, "slope_cm-1_per_GPa": 1.4, "kinetic_energy_and_motion": "Ga 56%, O 41%"}, {"frequency_cm-1": 237, "symmetry": "A2", "allowed_in": "infrared", "gruneisen_parameter": 0.31, "slope_cm-1_per_GPa": 0.7, "kinetic_energy_and_motion": "Ga 64%, O 19%"}, {"frequency_cm-1": 253, "symmetry": "E", "allowed_in": "Raman and infrared", "gruneisen_parameter": 0.38, "slope_cm-1_per_GPa": 0.8, "kinetic_energy_and_motion": "O 61%, Ga 28%"}, {"frequency_cm-1": 259, "symmetry": "E", "allowed_in": "Raman and infrared", "gruneisen_parameter": 0.62, "slope_cm-1_per_GPa": 1.4, "kinetic_energy_and_motion": "O 82%, Ga 15%"}, {"frequency_cm-1": 300, "symmetry": "E", "allowed_in": "Raman and infrared", "gruneisen_parameter": 0.1, "slope_cm-1_per_GPa": 0.3, "kinetic_energy_and_motion": "O 71%, Sb 20%"}, {"frequency_cm-1": 311, "symmetry": "E", "allowed_in": "Raman and infrared", "gruneisen_parameter": 0.75, "slope_cm-1_per_GPa": 2.1, "kinetic_energy_and_motion": "O 84%"}, {"frequency_cm-1": 322, "symmetry": "A2", "allowed_in": "infrared", "gruneisen_parameter": 0.53, "slope_cm-1_per_GPa": 1.5, "kinetic_energy_and_motion": "Sb 47%, Ga 29%, O 22%"}, {"frequency_cm-1": 323, "symmetry": "A1", "allowed_in": "Raman", "gruneisen_parameter": 0.26, "slope_cm-1_per_GPa": 0.7, "kinetic_energy_and_motion": "O 70%, Ga 28%"}, {"frequency_cm-1": 425, "symmetry": "E", "allowed_in": "Raman and infrared", "gruneisen_parameter": 0.51, "slope_cm-1_per_GPa": 1.9, "kinetic_energy_and_motion": "O 87%; bends SiO₄ groups"}, {"frequency_cm-1": 435, "symmetry": "E", "allowed_in": "Raman and infrared", "gruneisen_parameter": 0.63, "slope_cm-1_per_GPa": 2.4, "kinetic_energy_and_motion": "O 96%; bends SiO₄ groups"}, {"frequency_cm-1": 480, "symmetry": "E", "allowed_in": "Raman and infrared", "gruneisen_parameter": 1.09, "slope_cm-1_per_GPa": 4.7, "kinetic_energy_and_motion": "O 93%"}, {"frequency_cm-1": 507, "symmetry": "E", "allowed_in": "Raman and infrared", "gruneisen_parameter": 0.87, "slope_cm-1_per_GPa": 3.9, "kinetic_energy_and_motion": "O 64%, Si 22%"}, {"frequency_cm-1": 511, "symmetry": "A2", "allowed_in": "infrared", "gruneisen_parameter": 1.53, "slope_cm-1_per_GPa": 7.0, "kinetic_energy_and_motion": "O 82%"}, {"frequency_cm-1": 527, "symmetry": "E", "allowed_in": "Raman and infrared", "gruneisen_parameter": 0.74, "slope_cm-1_per_GPa": 3.5, "kinetic_energy_and_motion": "O 54%, Si 32%"}, {"frequency_cm-1": 536, "symmetry": "A1", "allowed_in": "Raman", "gruneisen_parameter": 1.22, "slope_cm-1_per_GPa": 5.8, "kinetic_energy_and_motion": "O 99%"}, {"frequency_cm-1": 564, "symmetry": "A2", "allowed_in": "infrared", "gruneisen_parameter": 0.54, "slope_cm-1_per_GPa": 2.7, "kinetic_energy_and_motion": "O 74%, Si 19%; bends SiO₄ groups"}, {"frequency_cm-1": 573, "symmetry": "E", "allowed_in": "Raman and infrared", "gruneisen_parameter": 0.75, "slope_cm-1_per_GPa": 3.9, "kinetic_energy_and_motion": "O 69%, Si 16%"}, {"frequency_cm-1": 577, "symmetry": "A1", "allowed_in": "Raman", "gruneisen_parameter": 0.65, "slope_cm-1_per_GPa": 3.3, "kinetic_energy_and_motion": "O 78%, Si 19%; bends SiO₄ groups"}, {"frequency_cm-1": 658, "symmetry": "E", "allowed_in": "Raman and infrared", "gruneisen_parameter": 0.94, "slope_cm-1_per_GPa": 5.5, "kinetic_energy_and_motion": "O 92%; stretches Ga–O"}, {"frequency_cm-1": 673, "symmetry": "A2", "allowed_in": "infrared", "gruneisen_parameter": 0.99, "slope_cm-1_per_GPa": 5.9, "kinetic_energy_and_motion": "O 89%; stretches Ga–O"}, {"frequency_cm-1": 718, "symmetry": "E", "allowed_in": "Raman and infrared", "gruneisen_parameter": 1.09, "slope_cm-1_per_GPa": 7.0, "kinetic_energy_and_motion": "O 92%; stretches Ga–O"}, {"frequency_cm-1": 749, "symmetry": "A1", "allowed_in": "Raman", "gruneisen_parameter": 0.8, "slope_cm-1_per_GPa": 5.3, "kinetic_energy_and_motion": "O 98%; stretches Ga–O"}, {"frequency_cm-1": 882, "symmetry": "E", "allowed_in": "Raman and infrared", "gruneisen_parameter": 0.71, "slope_cm-1_per_GPa": 5.6, "kinetic_energy_and_motion": "O 66%, Si 34%; stretches Si–O antisymmetrically"}, {"frequency_cm-1": 894, "symmetry": "A2", "allowed_in": "infrared", "gruneisen_parameter": 0.49, "slope_cm-1_per_GPa": 3.9, "kinetic_energy_and_motion": "O 96%; stretches Si–O symmetrically"}, {"frequency_cm-1": 897, "symmetry": "A1", "allowed_in": "Raman", "gruneisen_parameter": 0.47, "slope_cm-1_per_GPa": 3.7, "kinetic_energy_and_motion": "O 96%; stretches Si–O symmetrically"}, {"frequency_cm-1": 928, "symmetry": "E", "allowed_in": "Raman and infrared", "gruneisen_parameter": 0.6, "slope_cm-1_per_GPa": 5.0, "kinetic_energy_and_motion": "O 69%, Si 31%; stretches Si–O antisymmetrically"}, {"frequency_cm-1": 959, "symmetry": "A2", "allowed_in": "infrared", "gruneisen_parameter": 0.5, "slope_cm-1_per_GPa": 4.3, "kinetic_energy_and_motion": "O 57%, Si 43%; stretches Si–O antisymmetrically"}, {"frequency_cm-1": 980, "symmetry": "A1", "allowed_in": "Raman", "gruneisen_parameter": 0.52, "slope_cm-1_per_GPa": 4.6, "kinetic_energy_and_motion": "O 60%, Si 40%; stretches Si–O antisymmetrically"}], "bulk_modulus_GPa": 112, "percent_change_of_axes_for_1_percent_of_volume": {"a": 0.38, "c": 0.24}}, "ground_state": {"method": "r²SCAN", "program": "dft", "energy_above_hull_meV_per_atom": 0, "magnetic_order": "none"}, "notes_on_the_results": {"notes": ["The lowest frequency is too near zero to tell whether the crystal would distort, since for such a vibration a real one under 60 cm⁻¹ can't be told from an imaginary one.", "Its harmonic spectrum, by frozen waves, has a mode of 32i cm⁻¹ at M, so the crystal may distort at 0 K, and all of this is for the undistorted structure."]}, "run_times": {"this_property": ["r²SCAN relaxation in a fixed cell, 5 runs (23 atoms, 180 k-points): from 21 s (2 steps) to 35 s (5 steps) on 16 vCPUs (AMD EPYC), summing to 2.4 min.", "r²SCAN DFPT Γ-point phonons with their ground state, 3 runs (23 atoms, 36 k-points): 66 to 68 s each on 16 vCPUs (Intel Xeon), summing to 3.4 min.", "Together these used 92 vCPU-minutes."]}}